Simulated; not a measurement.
{"formula": "Pb5ZrTi4O15", "space_group": "Cmm2", "property": "point defect", "of": {"defect": "Zr on Ti's site", "site": ["Ti", "4e", 0, 0.2991, 0.4461]}, "method": {"name": "HSE06 supercell at one k-point, with the atoms held where r²SCAN left them after a search in PBEsol, and corrected for its size", "program": "VASP 6.6.1, with our DFT code for the band gap and the permittivities, and pydefect 0.10.1 for the correction"}, "notes": ["An electron that might trap itself beside it wasn't sought. This Zr has no valence electron left to give once the defect's charge is 0, so at +2 the further holes are on the host's atoms. Only the nearest neighbours are listed, so longer bonds may be left out.", "In such a compound of Pb and Ti, HSE06's gap may be too wide as well as too narrow, and the levels' depths err with it.", "The remaining notes are on the crystal's structure and ground state.", "The gap in r²SCAN is typically 20 to 30% too narrow, by our tests."], "caution": "Some of these results are doubtful; see the notes after them.", "structure": {"cell": {"a": 5.526, "b": 27.645, "c": 4.381}, "sites": [["Pb", "2a", 0, 0, 0], ["Pb", "4e", 0, 0.2004, -0.0056], ["Pb", "4e", 0, 0.3974, 0.9962], ["Zr", "2b", 0, 0.5, 0.4433], ["Ti", "4e", 0, 0.1025, 0.4478], ["Ti", "4e", 0, 0.2991, 0.4461], ["O", "2b", 0, 0.5, 0.8924], ["O", "4c", 0.25, 0.25, 0.3507], ["O", "4e", 0, 0.103, 0.8459], ["O", "4e", 0, 0.2997, 0.8443], ["O", "8f", 0.2403, 0.0529, 0.3517], ["O", "8f", 0.2484, 0.3485, 0.3477]], "relaxed_in": "r²SCAN", "starting_structure": "a calculated one from the Materials Project"}, "values": {"host_band_gap_eV": 3.21, "stable_charges": [2, 0], "transition_levels": [{"charges": "+2/0", "above_valence_band_eV": 0.05, "below_conduction_band_eV": 3.16}]}, "ground_state": {"method": "r²SCAN", "program": "our DFT code", "energy_above_hull_meV_per_atom": 10, "magnetic_order": "none"}, "notes_on_the_results": {"notes": ["Charges from +2 to −2 were calculated, in a supercell of 100 atoms whose images lie 10.4 Å apart. There, at one mean-value k-point, away from Γ, VASP relaxed 17 defect structures with PBEsol, and then, with r²SCAN, the best at each charge that the defect held. A relaxation stops, often at its first step in the second functional, once it is predicted to gain under 4 meV more in the first or 8 meV in the second, and that gain is counted. One that runs out of steps may have up to 50 meV left. The size correction (after Kumagai and Oba) uses a static permittivity of 19 to 84 by axis. Of two sites it is on the one that is lowest at a charge of 0, by 0.09 eV in PBEsol. Its other charges were started only there, and on another site its levels may differ.", "VASP then ran HSE06 on three of the defect's structures and on the perfect cell, with the atoms held. Those are the states that were stable in r²SCAN or might become so, with any other spin that lay lowest in PBEsol but that neither of the two could hold, and the hybrid hasn't tested any other charge. The valence-band top is the perfect cell's highest level, moved by r²SCAN's step from its k-point to the true top, and the gap of 3.2 eV is HSE06's by our DFT code. These values leave out spin–orbit coupling, which narrows the ground state's gap by 0.03 eV.", "As the Fermi level rises through the gap, the defect's charge goes from +2 to 0. (+2/0) lies 0.05 eV above the valence-band top and 3.16 eV below the conduction-band bottom. It takes more than one electron at once (negative U), and there the charge +1 lies 0.31 eV higher. No negative state was found to be stable in the gap.", "Counting from the valence-band top, the study from r²SCAN's energies, in the same gap, has (+2/0) at 0.01 eV.", "At a charge of 0, it has 5 O at 1.96 to 2.08 Å, where Ti had 5 O at 1.74 to 1.98 Å. At a charge of +2, it has 6 O at 2.02 to 2.43 Å, where Ti had 5 O at 1.74 to 1.98 Å.", "Where Zr has a partly filled d or f shell, its levels are less sure, since its structures and spins come from semilocal functionals, and a hybrid too can misplace such a shell. That near the valence-band top, and at so high a charge, (+2/0) may not lie in the gap at all, given the error of the correction for the cell's size."], "on_the_method": {"known_error": "This sort of defect wasn't checked systematically, but donors' levels deeper than 0.1 eV were 0.3 eV from measured ones on average, and anion vacancies' 0.5 eV."}}, "run_times": {"this_property": ["Our DFT code, r²SCAN single point (25 atoms, 30 k-points): 22 s on 4 vCPUs (AMD EPYC).", "Our DFT code, HSE06 single point with band energies (25 atoms, 30 k-points, bands at 4 k-points): 4.1 min on 16 vCPUs (AMD EPYC).", "Our DFT code, r²SCAN single point with band energies (25 atoms, 72 k-points, bands at 4 k-points): 44 s on 4 vCPUs (AMD EPYC).", "Our DFT code, r²SCAN DFPT Γ-point phonons, permittivity and Born charges with their ground state (25 atoms, 30 k-points, further k-points of its own for the field's response): 2.4 min on 16 vCPUs (AMD EPYC).", "Our DFT code, r²SCAN DFPT Γ-point phonons with their ground state (25 atoms, 100 k-points): 3.1 min on 16 vCPUs (AMD EPYC).", "pydefect, finite-size charge corrections, 23 runs: 2 to 9 s each on 4 vCPUs, summing to 89 s.", "Its runs, timed or not, include those on the perfect crystal, and the semilocal search for the defect's structures."]}}